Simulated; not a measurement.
{"formula": "ZrTi2O6", "space_group": "P1", "property": "relaxed structure and formation energy", "method": {"name": "r²SCAN", "program": "dft", "known_error": "On oxides and halides in our tests, it missed measured formation enthalpies by 0.07 eV per atom and volumes by 1% on average. Its competing phases and elements may have used any of our builds. Put on one zero, their energies agreed within 0.13 meV per atom in nine of ten, but about one magnetic run in fifty ended in another state."}, "notes": ["A learned potential took the relaxation's first steps, and DFT finished it. No distortion of lower symmetry was looked for, except any that an order of spins or orbitals brings, so the crystal may be unstable against one.", "The hull is built from a list of measured and predicted phases of these elements, in the same method. Most of those were relaxed by a learned potential and then loosely by DFT, which in a few left the potential's cell as it was.", "In our tests the cohesive energies of 22 transition metals missed by 0.4 eV per atom on average, and a compound carries its elements' errors in proportion.", "A label such as Zr1 counts that element's sites, in the structure's order.", "The formation energy is relative to ω-Zr (lower in r²SCAN than its usual form), ω-Ti (lower in r²SCAN than its usual form) and O₂ molecules.", "Our list of phases has no other structure of this formula, so none was compared.", "The relaxed crystal is itself among the listed phases, one from the Materials Project.", "In a wide-gap oxide of Ti, V, Nb, Ta, Mo or W, the gap in r²SCAN is typically 0 to 15% below the measured edge of absorption, by our tests."], "values": {"formation_energy_eV_per_atom": -3.432, "energy_above_hull_meV_per_atom": 32, "cohesive_energy_eV_per_atom": 7.0, "band_gap_eV": 3.16, "gap_is_direct": true, "least_direct_gap_eV": 3.16, "density_g_per_cm3": 4.79, "volume_Å3_per_atom": 10.91, "magnetic_order": "none", "dimensions_of_bonding": 3, "is_polar": true, "nearest_neighbours_Å": {"Ti–O": 1.85, "Zr–O": 2.01}, "neighbours": {"Zr1, Zr2, Zr3 and Zr4": "6 O at 2.01 to 2.28 Å [ZrO₆ octahedron, uneven bonds, angles 74 to 117°; more O from 2.87 Å]", "Ti1, Ti2, Ti3, Ti4, Ti6, Ti7 and Ti8": "6 O at 1.85 to 2.24 Å [TiO₆ octahedron, uneven bonds, angles 74 to 109°]", "Ti5": "6 O (2 at 1.86, 2 at 1.91 and 2 at 2.17 Å) [TiO₆ octahedron, uneven bonds, angles 76 to 102°]", "O1, O2, O6, O9, O12, O13, O17 and O23": "2 Ti at 1.87 to 2.10 Å and 1 Zr at 2.01 to 2.24 Å", "O3, O16 and O21": "2 Ti at 1.86 to 2.10 Å and 1 Zr at 2.06 to 2.28 Å", "O4, O11, O20 and O24": "1 Ti at 1.88 to 2.02 Å and 2 Zr at 2.02 to 2.22 Å", "O5 and O22": "2 Ti (1 at 1.86 and 1 at 2.12 to 2.16 Å) and 1 Zr at 2.06 to 2.08 Å", "O7, O8 and O18": "3 Ti at 1.86 to 2.24 Å", "O10, O14 and O15": "2 Ti at 1.91 to 2.11 Å and 1 Zr at 2.02 to 2.03 Å", "O19": "3 Ti (1 at 1.85, 1 at 1.99 and 1 at 2.24 Å, the nearest two 130° apart)"}, "shortest_distances_of_other_pairs_Å": {"Ti–Ti": 3.18, "Zr–Ti": 3.19, "Zr–Zr": 3.35}, "lowest_mixture_of_other_formulas": [{"formula": "TiO2", "space_group": "I4_1/amd", "share_of_atoms": 0.667, "formation_energy_eV_per_atom": -3.326, "structure_is_from": "the Materials Project"}, {"formula": "ZrO2", "space_group": "P2_1/c", "share_of_atoms": 0.333, "formation_energy_eV_per_atom": -3.742, "structure_is_from": "the Materials Project"}], "energy_above_that_mixture_meV_per_atom": 32}, "measured": ["Measured on ZrTi2O6 (srilankite, Pbcn): density 4.77 g/cm³."], "structure": {"cell": {"a": 4.721, "b": 5.544, "c": 15.002, "alpha": 89.94, "beta": 88.8, "gamma": 89.93}, "sites": [["Zr", "1a", 0, 0, 0], ["Zr", "1a", 0.0108, 0.9789, 0.3289], ["Zr", "1a", 0.4954, 0.1112, 0.5041], ["Zr", "1a", 0.9803, 0.595, 0.8342], ["Ti", "1a", 0.4764, 0.489, 0.664], ["Ti", "1a", 0.5022, 0.4764, 0.3324], ["Ti", "1a", 0.4988, 0.4731, 1.0024], ["Ti", "1a", 0.4814, 0.123, 0.8305], ["Ti", "1a", 0.5136, 0.1151, 0.1677], ["Ti", "1a", 0.9873, 0.6203, 0.5009], ["Ti", "1a", 1.0081, 0.6047, 0.1646], ["Ti", "1a", 0.9811, 0.9838, 0.6707], ["O", "1a", 0.186, 0.9127, 0.5623], ["O", "1a", 0.2023, 0.6887, 0.7183], ["O", "1a", 0.2315, 0.6754, 0.0566], ["O", "1a", 0.2268, 0.9047, 0.8852], ["O", "1a", 0.2505, 0.9011, 0.2165], ["O", "1a", 0.2469, 0.6807, 0.3939], ["O", "1a", 0.226, 0.1918, 0.7287], ["O", "1a", 0.2728, 0.4139, 0.2248], ["O", "1a", 0.2549, 0.421, 0.5584], ["O", "1a", 0.2598, 0.3918, 0.9027], ["O", "1a", 0.29, 0.1973, 0.3887], ["O", "1a", 0.309, 0.1849, 0.0624], ["O", "1a", 0.6663, 0.4175, 0.7723], ["O", "1a", 0.7154, 0.1908, 0.2729], ["O", "1a", 0.7207, 0.2028, 0.9309], ["O", "1a", 0.713, 0.1907, 0.6181], ["O", "1a", 0.7413, 0.4151, 0.4414], ["O", "1a", 0.7562, 0.4023, 0.1044], ["O", "1a", 0.7387, 0.686, 0.6071], ["O", "1a", 0.7535, 0.6922, 0.949], ["O", "1a", 0.7458, 0.9162, 0.7766], ["O", "1a", 0.7807, 0.9062, 0.117], ["O", "1a", 0.7817, 0.6683, 0.2739], ["O", "1a", 0.7845, 0.8968, 0.443]], "relaxed_in": "r²SCAN", "before_relaxation": {"source": "a calculated one from the Materials Project", "space_group": "P1", "cell": {"a": 4.744, "b": 5.673, "c": 15.187, "alpha": 89.96, "beta": 89.11, "gamma": 89.94}, "sites": [["Zr", "1a", 0, 0, 0], ["Zr", "1a", 0.0028, 0.9892, 0.3276], ["Zr", "1a", 0.4996, 0.132, 0.5014], ["Zr", "1a", 0.9943, 0.621, 0.831], ["Ti", "1a", 0.4938, 0.4947, 0.6632], ["Ti", "1a", 0.4959, 0.4889, 0.3304], ["Ti", "1a", 0.4968, 0.4849, 1], ["Ti", "1a", 0.4976, 0.1362, 0.8294], ["Ti", "1a", 0.5047, 0.1326, 0.1658], ["Ti", "1a", 0.9925, 0.6321, 0.4997], ["Ti", "1a", 0.9992, 0.6202, 0.1639], ["Ti", "1a", 0.9994, 0.9949, 0.667], ["O", "1a", 0.1987, 0.9227, 0.5589], ["O", "1a", 0.2264, 0.6976, 0.7159], ["O", "1a", 0.2272, 0.6844, 0.0549], ["O", "1a", 0.2359, 0.9262, 0.8836], ["O", "1a", 0.2399, 0.9216, 0.2138], ["O", "1a", 0.2437, 0.6907, 0.3905], ["O", "1a", 0.2527, 0.195, 0.723], ["O", "1a", 0.2643, 0.4327, 0.2232], ["O", "1a", 0.2664, 0.4366, 0.5568], ["O", "1a", 0.2749, 0.4142, 0.8961], ["O", "1a", 0.2852, 0.2097, 0.3864], ["O", "1a", 0.2992, 0.2025, 0.06], ["O", "1a", 0.691, 0.4243, 0.7706], ["O", "1a", 0.7077, 0.2034, 0.2716], ["O", "1a", 0.7205, 0.2059, 0.9335], ["O", "1a", 0.7324, 0.1977, 0.6146], ["O", "1a", 0.7425, 0.4323, 0.4396], ["O", "1a", 0.744, 0.4244, 0.1057], ["O", "1a", 0.7587, 0.6887, 0.6074], ["O", "1a", 0.7586, 0.6965, 0.9468], ["O", "1a", 0.7641, 0.933, 0.7745], ["O", "1a", 0.7696, 0.9245, 0.1158], ["O", "1a", 0.7734, 0.6819, 0.2726], ["O", "1a", 0.7846, 0.9092, 0.4433]]}}, "notes_on_the_results": {"notes": ["Through their 6 O, Zr1 and Zr4 each share edges with 1 Zr and 1 Ti, and corners with 8 Ti. Through their 6 O, Zr2 and Zr3 each share edges with 2 Ti, and corners with 2 Zr (Zr–O–Zr 124 to 126°) and 6 Ti. Through its 6 O, each Ti shares edges with 0 to 2 Zr and 0 to 2 Ti, and corners with 0 to 6 Zr and 2 to 8 Ti (Ti–O–Ti 124 to 134°).", "The TiO₂ in the mixture lies 14 meV per atom below its usual form, which is in space group P4_2/mnm (COD 9001681).", "No moments survive from a start with parallel spins.", "The band gap is direct, at Γ. The conduction bands are as low at the zone-boundary point k = (0, 0, 0.5), to within 0.01 eV. Here k is in the reciprocal axes of the conventional cell."]}, "run_times": {"relaxation_and_ground_state": ["The learned potential PET-MAD, first guess at the structure, which DFT may not use (36 atoms): 20 s on 4 vCPUs (Intel Xeon).", "r²SCAN single point, 2 runs (36 atoms): 14 s (24 k-points, spin-polarised) and 52 s (100 k-points) on 16 vCPUs (AMD EPYC).", "r²SCAN relaxation (36 atoms, 24 k-points, 7 steps): 17 s on 16 vCPUs (AMD EPYC).", "r²SCAN single point with band energies, 2 runs (36 atoms, 24 k-points): 29 s (bands at 14 k-points) and 3.3 min (bands at 101 k-points) on 4 vCPUs.", "Together these used 38 vCPU-minutes."]}}